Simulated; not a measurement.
{"formula": "CuGaCrO4", "space_group": "C222_1", "property": "electric field gradients and quadrupole couplings", "method": {"name": "r²SCAN+U (U = 3 eV on Cu and 1 eV on Cr)", "program": "dft", "known_error": "In our tests on 74 crystals, none a known magnet or with a U, 83 quadrupole couplings lay typically 10% from the measured ones, but small ones can be far off, and in four salts with nearly degenerate d orbitals Fe's Mössbauer splittings were mostly 1.6 to 3 times too large."}, "notes": ["The gradients are for atoms at rest. Vzz is the tensor's principal value of largest size. A coupling is the size of eQVzz/h, for the isotope's tabulated quadrupole moment Q (Stone, IAEA, INDC(NDS)-0833, 2021). A site's number counts its element's sites in the structure's order.", "The remaining notes are on the crystal's structure and ground state.", "In our tests on ten oxides and oxychlorides of divalent Cu, the gap in r²SCAN with a U missed measured ones by 0.4 eV on average, and was from 1.0 too narrow to 0.4 too wide.", "r²SCAN+U can choose the wrong magnetic order, or give one to a crystal that really has none.", "With a U, an order of the d orbitals can distort a crystal far more than it really does."], "caution": "Some of these results are doubtful; see the notes after them.", "structure": {"cell": {"a": 8.125, "b": 8.561, "c": 8.22}, "sites": [["Cu", "8c", 0.1218, 0.1236, 0.1231], ["Ga", "4a", 0.7561, 0, 0], ["Ga", "4b", 0, 0.7381, 0.25], ["Cr", "8c", 0.1271, 0.3752, 0.3737], ["O", "8c", 0.1173, 0.1389, 0.374], ["O", "8c", 0.1179, 0.3875, 0.1357], ["O", "8c", 0.132, 0.1374, 0.8779], ["O", "8c", 0.1344, 0.3888, 0.6166]], "relaxed_in": "r²SCAN+U (U = 3 eV on Cu and 1 eV on Cr)", "starting_structure": "a calculated one from the Open Quantum Materials Database"}, "values": {"sites": {"Cu": {"Vzz_1e21_V_per_m2": -21.5, "asymmetry": 0.46, "Vzz_axis": "along b", "isotope": "63Cu", "quadrupole_coupling_size_MHz": 114, "highest_NQR_line_MHz": 59.1}, "Ga1": {"Vzz_1e21_V_per_m2": -0.196, "asymmetry": 0.11, "isotope": "69Ga", "quadrupole_coupling_size_MHz": 0.812, "highest_NQR_line_MHz": 0.407}, "Ga2": {"Vzz_1e21_V_per_m2": -3.37, "asymmetry": 0.76, "isotope": "69Ga", "quadrupole_coupling_size_MHz": 13.9, "highest_NQR_line_MHz": 7.61}, "Cr": {"Vzz_1e21_V_per_m2": 2.69, "asymmetry": 0.3, "isotope": "53Cr", "quadrupole_coupling_size_MHz": 9.77, "highest_NQR_line_MHz": 4.96}, "O1": {"Vzz_1e21_V_per_m2": 5.75, "asymmetry": 0.29, "isotope": "17O", "quadrupole_coupling_size_MHz": 3.56, "highest_NQR_line_MHz": 1.05}, "O2": {"Vzz_1e21_V_per_m2": 6.71, "asymmetry": 0.81, "isotope": "17O", "quadrupole_coupling_size_MHz": 4.15, "highest_NQR_line_MHz": 1.13}, "O3": {"Vzz_1e21_V_per_m2": 6.96, "asymmetry": 0.7, "isotope": "17O", "quadrupole_coupling_size_MHz": 4.31, "highest_NQR_line_MHz": 1.2}, "O4": {"Vzz_1e21_V_per_m2": 5.17, "asymmetry": 0.08, "isotope": "17O", "quadrupole_coupling_size_MHz": 3.2, "highest_NQR_line_MHz": 0.959}}}, "ground_state": {"method": "r²SCAN+U", "program": "dft", "energy_above_hull_meV_per_atom": 13, "magnetic_order": "antiferromagnetic"}, "notes_on_the_results": {"notes": ["By Löwdin's projections, Cu's d orbitals hold 9.27 electrons, and dxy + dx²−y² − (dxz + dyz)/2 − dz² is −0.66, with z along the axis of Vzz. These counts move charge from anions to cations, so they compare only between sites with like neighbours, and to about 0.03 electron. A positive imbalance makes Vzz more positive, but uneven p orbitals, which aren't counted, often outweigh it.", "The gradients are those of the magnetic state, whose order, uneven filling of the orbitals or slight distortion can give a site a gradient or an asymmetry that the structure's symmetry forbids. Where it makes a site's atoms differ, the largest is given. Vzz runs from −21.5 to −20.7 at Cu, from −0.20 to +0.11 at Ga1 and from +2.33 to +2.69 at Cr. An NQR line leaves out the hyperfine field of that order, which would split it.", "Where the asymmetry is near 1, Vzz's sign and axis say little.", "The remaining notes are on the crystal's structure and ground state.", "The crystal's relaxation began in space group P4_122 with 28 atoms in the primitive cell, and didn't keep that symmetry.", "The electrons with a U may settle in several states, and this is the lowest that a search found in this cell."]}, "run_times": {"this_property": ["r²SCAN+U single point with electric field gradients (56 atoms, 96 k-points, spin-polarised): 12 min on 16 vCPUs (AMD EPYC).", "r²SCAN+U single point (56 atoms, 96 k-points, spin-polarised): 19 min on 16 vCPUs (AMD EPYC).", "Together these used 8.4 vCPU-hours."]}}